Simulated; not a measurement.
{"formula": "NaCuF2", "space_group": "R-3m", "property": "refractive index and optical absorption", "method": {"name": "r²SCAN by independent particles, moved to HSE06's gap, without excitons, local fields, phonons or spin–orbit coupling", "program": "dft", "known_error": "In our tests on 54 crystals with direct gaps over 1.2 eV, it missed the refractive index measured below the gap by 3% on average, while Abbe numbers were about a quarter too high, and absorption near the edge was often only half the measured."}, "notes": ["The onsets share the error of HSE06's gap. In our tests on 80 compounds of Cu or Ag, HSE06 missed the measured gap by 0.35 eV on average, and was usually too narrow.", "The remaining notes are on the crystal's structure and ground state.", "r²SCAN puts Cu's and Ag's filled d levels too high, so such a compound's gap is typically 1 to 2 eV too narrow, and can close."], "structure": {"cell": {"a": 3.249, "c": 18.208}, "sites": [["Na", "3a", 0, 0, 0], ["Cu", "3b", 0, 0, 0.5], ["F", "6c", 0, 0, 0.4007]], "relaxed_in": "r²SCAN", "starting_structure": "a calculated one from the Alexandria database"}, "values": {"refractive_index_at_long_wavelengths": 1.62, "electronic_permittivity": 2.64, "refractive_index_at_589_nm": 1.66, "refractive_index_at_589_nm_by_polarisation": {"across c": 1.73, "along c": 1.5}, "birefringence_at_long_wavelengths": 0.195, "birefringence_at_589_nm": 0.229, "abbe_number": 24, "onset_of_direct_absorption_at_1_per_μm_eV": 5.66, "onset_above_band_gap_eV": 2.07, "onset_of_direct_absorption_at_10_per_μm_eV": 5.71, "direct_absorption_at_589_nm_per_μm": 0, "efficiency_of_an_ideal_solar_cell_0.5_μm_thick_by_direct_absorption_percent": 0.0}, "ground_state": {"method": "r²SCAN", "program": "dft", "energy_above_hull_meV_per_atom": 100, "magnetic_order": "none"}, "notes_on_the_results": {"notes": ["Every transition is moved up by 1.99 eV, which makes the least direct gap 4.96 eV, as in HSE06. The band gap in HSE06 is 3.59 eV, and without phonons nothing is absorbed between the two.", "The transition across r²SCAN's least direct gap, at Γ, is forbidden or nearly so: its Kane energy 2|p|²/m is under 0.01 eV. No transition at that point up to 3.0 eV higher has a mean Kane energy of 1 eV.", "Direct absorption that is under 1 per μm, but can still matter in a thick piece, begins at the least direct gap of 4.96 eV.", "Some polarisation reaches 1 per μm at 5.58 eV, and at 5.66 eV all of them do, a spread of 0.08 eV. By axis, it is first reached at 5.66 eV across c and 5.58 eV along c.", "Up to 12 eV, the mean ε₂, smoothed by 0.1 eV, has peaks of 13 at 5.9 eV and 1.9 at 10.7 eV."]}, "run_times": {"this_property": ["HSE06 single point with band energies (4 atoms, 196 k-points, bands at 3 k-points): 12 s on 16 vCPUs (Intel Xeon).", "r²SCAN single point with independent-particle optics (4 atoms, 338 k-points, 169-point k-mesh for the optics, 34 bands, k·p interpolation between the k-points): 18 s on 4 vCPUs (Intel Xeon).", "r²SCAN single point with independent-particle optics (4 atoms, 338 k-points, 1 k-point for the optics, 8 empty bands): 8 s on 4 vCPUs (Intel Xeon).", "Together these used 4.9 vCPU-minutes."]}}